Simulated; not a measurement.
{"formula": "MgSO4·H2O", "space_group": "C2/c", "property": "point defect", "of": {"defect": "Cl on O's site", "site": ["O", "4e", 0, 0.8812, 0.25]}, "method": {"name": "r²SCAN supercell at one k-point, searched from several starting structures in PBEsol, relaxed in VASP, given its energies by single points in our DFT code, corrected for its size, and set against HSE06's band edges", "program": "VASP 6.6.1 for the supercells' structures, with our DFT code for their energies, our DFT code for the band edges and the permittivity, and pydefect 0.10.1 for the correction", "known_error": "Twenty donors' levels were 0.15 eV from measured ones on average, but the seven deeper than 0.1 eV were 0.4 off and the worst 1.4; formation energies were 0.5 eV off for Schottky and Frenkel pairs, nearly all in halides, and a like calculation of neutral oxygen vacancies was 0.8 eV off. All those tests but the oxygen vacancies' had VASP's energies for the supercells, and not our DFT code's. The cells weren't relaxed again in our DFT code, which would usually change the energies only slightly."}, "notes": ["The remaining notes are on the crystal's structure and ground state.", "The gap in r²SCAN is typically 20 to 30% too narrow, by our tests."], "caution": "Some of these results are doubtful; see the notes after them.", "values": {"host_band_gap_eV": 7.67, "stable_charges": [1, -1], "transition_levels": [{"charges": "+1/-1", "above_valence_band_eV": 4.03, "below_conduction_band_eV": 3.64}], "formation_energy_with_fermi_level_at_valence_band_top_eV": {"+1": -0.94, "-1": 7.11}, "formation_energy_with_fermi_level_in_mid_gap_eV": 2.89, "growth_for_these_energies": {"favours_the_defect": "most", "chemical_potentials_from_elements_at_0_K_eV": {"Cl": -1.2, "O": -2.02}, "in_equilibrium_with": ["Cl₂ gas at 1000 K and 1 bar", "H₂ gas at 1000 K and 1 bar", "solid MgSO₄ from the Materials Project"]}}, "structure": {"cell": {"a": 6.783, "b": 7.775, "c": 7.507, "beta": 116.09}, "sites": [["Mg", "4c", 0.25, 0.25, 0], ["H", "8f", 0.0875, 0.0439, 0.7057], ["S", "4e", 0, 0.4113, 0.25], ["O", "4e", 0, 0.8812, 0.25], ["O", "8f", 0.0259, 0.3037, 0.1013], ["O", "8f", 0.1972, 0.477, 0.8466]], "relaxed_in": "r²SCAN", "starting_structure": "a measured one from the Crystallography Open Database"}, "ground_state": {"method": "r²SCAN", "program": "our DFT code", "energy_above_hull_meV_per_atom": 0, "magnetic_order": "none"}, "notes_on_the_results": {"notes": ["Charges from +1 to −1 were calculated, in a supercell of 90 atoms whose images lie 10.3 Å apart. There, at one mean-value k-point, away from Γ, VASP relaxed 13 defect structures with PBEsol, and then, with r²SCAN, the best at each charge that the defect held. A relaxation stops, often at its first step in the second functional, once it is predicted to gain under 4 meV more in the first or 8 meV in the second, and that gain is counted. One that runs out of steps may have up to 50 meV left. The size correction (after Kumagai and Oba) uses a static permittivity of 4.5 to 7.8 by axis. Of three sites it is on the one that is lowest at a charge of +1, by 0.36 and 0.62 eV in PBEsol. Its other charges were started only there, and on another site its levels may differ.", "Aligned by the mean electrostatic potential, HSE06's valence-band top lies 0.86 eV below r²SCAN's, and its conduction-band bottom 0.39 eV above r²SCAN's, whose gap is 6.43 eV with the supercell's settings. Unless it is said below, a deep level stays put while those edges move, so its depth changes by that edge's shift.", "The formation energies and levels are from single points in our DFT code with r²SCAN, at the same k-point, on the structures that VASP relaxed: the perfect cell's and the defect's at charges of +1, 0 and −1. The elements' energies are our DFT code's too, as the chemical potentials are. The structures, the spins and the orbitals that decide which states count are VASP's. So are r²SCAN's own gap and band edges above.", "The level (+1/−1) takes more than one electron at once (negative U), and there the charge 0 lies 1.31 eV higher.", "At a charge of +1, it has 2 H at 1.76 Å and 2 Mg at 2.42 Å, where O had 2 H at 0.99 Å and 2 Mg at 2.15 Å, and 2 H atoms have moved 0.9 Å away from the defect's site. At a charge of −1, it has 2 Mg at 2.31 Å, 1 H at 2.44 Å and 1 O at 2.82 Å, where O had 2 H at 0.99 Å, 2 Mg at 2.15 Å and 1 O at 2.70 Å (of which 1 H is now 2.83 Å away), and lies 0.3 Å off the site, and 2 H atoms have moved 2.2 to 2.5 Å away from the defect's site.", "With the Fermi level at the valence-band top, the formation energy is 4.39 eV at a charge of 0. By these runs that charge is never stable.", "Cl₂, H₂ and O₂ are taken as no richer than at 1000 K and 1 bar, and all else is at 0 K. With the Fermi level less than 0.94 eV above the valence-band top, or less than 0.56 eV below the conduction-band bottom, its energy is below zero, so it would form until it had pushed the Fermi level back. The supercell's shape and volume were held, and the strain around this Cl reaches its images, so the formation energies may be too high or too low.", "Only the nearest neighbours are listed, so longer bonds may be left out. HSE06 often makes so wide a gap too narrow, by a few tenths of an eV or, in the widest, by over 2 eV, so levels may lie further from one edge or both than is given, and one just inside the true gap may be missed. The edges' error also passes into the formation energies of charged states, and of those with a shallow or localised carrier."]}, "run_times": {"this_property": ["Our DFT code, r²SCAN single point (18 atoms, 63 k-points): 14 s on 4 vCPUs (Intel Xeon).", "Our DFT code, HSE06 single point (18 atoms, 30 k-points): 28 s on 16 vCPUs (Intel Xeon).", "Our DFT code, r²SCAN single point with band energies (18 atoms, 135 k-points, bands at 4 k-points): 21 s on 4 vCPUs (Intel Xeon).", "Our DFT code, r²SCAN DFPT Γ-point phonons, permittivity and Born charges with their ground state (18 atoms, 63 k-points, further k-points of its own for the field's response): 24 s on 16 vCPUs (AMD EPYC).", "pydefect, finite-size charge corrections, 12 runs: 2 to 3 s each on 4 vCPUs (AMD EPYC), summing to 27 s.", "Our DFT code, r²SCAN single point, 4 runs (90 atoms, 1 k-point): from 31 s to 63 s (spin-polarised) on 4 vCPUs (Intel Xeon), summing to 3.0 min.", "Its runs, timed or not, include those on the perfect crystal, and any on an element, but not those behind its hull of competing phases."]}}